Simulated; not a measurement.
{"formula": "Lu6Ge4O17", "space_group": "P2/c", "property": "point defect", "of": {"defect": "N on O's site", "site": ["O", "2e", 0, 0.5296, 0.25]}, "method": {"name": "r²SCAN supercell at one k-point, searched from several starting structures in PBEsol, corrected for its size, and set against HSE06's band edges", "program": "VASP 6.6.1, with our DFT code for the band edges and the permittivity, and pydefect 0.10.1 for the correction", "known_error": "Twenty-four acceptors' levels were 0.26 eV from measured ones on average, and mostly too deep; formation energies were 0.5 eV off for Schottky and Frenkel pairs, nearly all in halides, and a like calculation of neutral oxygen vacancies was 0.8 eV off."}, "notes": ["Only the nearest neighbours are listed, so longer bonds may be left out.", "The remaining notes are on the crystal's structure and ground state.", "The gap in r²SCAN is typically 20 to 30% too narrow, by our tests."], "caution": "Some of these results are doubtful; see the notes after them.", "values": {"stable_charges": null, "transition_levels": null, "formation_energy_with_fermi_level_at_valence_band_top_eV": null, "formation_energy_with_fermi_level_in_mid_gap_eV": null}, "structure": {"cell": {"a": 10.89, "b": 6.868, "c": 10.528, "beta": 111.58}, "sites": [["Lu", "4g", 0.073, 0.1617, 0.4266], ["Lu", "4g", 0.3304, 0.4053, 0.6946], ["Lu", "4g", 0.4515, 0.2533, 0.0256], ["Ge", "4g", 0.117, 0.3613, 0.8967], ["Ge", "4g", 0.2764, 0.0761, 0.229], ["O", "2e", 0, 0.5296, 0.25], ["O", "4g", 0.0549, 0.1558, 0.9488], ["O", "4g", 0.1286, 0.1426, 0.2482], ["O", "4g", 0.1461, 0.4477, 0.5128], ["O", "4g", 0.2573, 0.1122, 0.6119], ["O", "4g", 0.2597, 0.3239, 0.8623], ["O", "4g", 0.344, 0.2764, 0.1722], ["O", "4g", 0.4005, 0.0222, 0.3872], ["O", "4g", 0.4855, 0.4229, 0.6126]], "relaxed_in": "r²SCAN", "starting_structure": "a measured one from the Crystallography Open Database"}, "ground_state": {"method": "r²SCAN", "program": "our DFT code", "energy_above_hull_meV_per_atom": 14, "magnetic_order": "none"}, "notes_on_the_results": {"notes": ["Charges from +3 to −1 were calculated, in a supercell of 108 atoms whose images lie 12.0 Å apart. There, at one mean-value k-point, away from Γ, VASP relaxed 20 defect structures with PBEsol, and then, with r²SCAN, the best at each charge that the defect held. A relaxation stops, often at its first step in the second functional, once it is predicted to gain under 4 meV more in the first or 8 meV in the second, and that gain is counted. One that runs out of steps may have up to 50 meV left. The size correction (after Kumagai and Oba) uses a static permittivity of 9.1 to 12.0 by axis. Of three sites it is on the one that is lowest at a charge of −1, by 0.77 and 1.49 eV in PBEsol. Its other charges were started only there, and on another site its levels may differ. Of the nine sites that O has, only three were calculated.", "The band edges are HSE06's, by our DFT code, 5.4 eV apart. Aligned by the mean electrostatic potential, HSE06's valence-band top lies 0.88 eV below r²SCAN's, and its conduction-band bottom 0.36 eV above r²SCAN's, whose gap is 4.14 eV with the supercell's settings. Unless it is said below, a deep level stays put while those edges move, so its depth changes by that edge's shift.", "The defect's levels aren't settled, since r²SCAN puts Lu's 4f levels so high that they make much of the valence-band top, and would take a hole that belongs elsewhere.", "What follows is what came out all the same, and none of it is settled. As the Fermi level rises through the gap, the defect's charge goes from +3 to 0, then −1. (+3/0) lies 0.81 eV above the valence-band top and 4.56 eV below the conduction-band bottom. It takes more than one electron at once (negative U), and there the charge +2 lies 0.01 eV higher and +1 lies 1.40 eV higher. (0/−1) lies 2.08 eV above the valence-band top and 3.29 eV below the conduction-band bottom.", "At a charge of −1, it has 2 Ge at 1.79 Å, where O had 2 Ge at 1.77 Å, and lies 0.3 Å off the site. At a charge of 0, with one unpaired electron and 80% of the atoms' spin on one N, it has 2 Ge at 1.86 Å, where O had 2 Ge at 1.77 Å. At a charge of +3, it has 1 O at 1.21 Å and 1 Ge at 1.96 Å, where O had 2 Ge at 1.77 Å (of which 1 Ge is now 2.18 Å away), and lies 0.3 Å off the site, and one O atom has moved 1.7 Å towards the defect's site.", "Formation energy, not settled: 1.96 eV with the Fermi level in mid-gap (0.13 eV at the valence-band top and −0.72 eV at the conduction-band bottom), under the conditions of growth that favour the defect most, with chemical potentials, counted from the elements at 0 K, of −1.03 eV for N and −2.97 eV for O, in equilibrium with elemental Ge, N₂ gas at 1000 K and 1 bar, solid Lu₂O₃ from the Materials Project and solid Lu₂Ge₂O₇ (structure by analogy). Where the energy is below zero, the defect would form until it had moved the Fermi level. These energies put the crystal 14 meV per atom above its competing phases of other formulas, which is within the functional's error, so it is taken as level with them, which narrows the chemical potentials' range or fixes them.", "At a charge of 0 the defect can capture an electron from the conduction-band bottom, which frees 3.29 eV. Its luminescence isn't settled, since its levels aren't, so these numbers are only for information. The atoms then move, by 3.2 amu^½ Å in mass-weighted distance, and give 1.22 eV to phonons, so the emission peaks at 2.08 eV. Of that relaxation, 0.35 eV is the correction for the cell's size, mostly for the ions' polarisation beyond it. The motion and its forces are only those within the cell. By the forces that set off that motion, the phonons' mean energy is 61 meV, and so the Huang–Rhys factor is 20. That makes the band 0.64 eV wide at half its height in the cold, and 0.71 eV at 300 K. The two states' parabolas cross 0.89 eV up, which is the classical barrier to capture without light. Any error in HSE06's gap passes into these energies."]}, "run_times": {"this_property": ["Our DFT code, r²SCAN single point (54 atoms, 18 k-points): 12 s on 16 vCPUs (AMD EPYC).", "Our DFT code, HSE06 single point with band energies (54 atoms, 12 k-points, bands at 2 k-points): 5.2 min on 32 vCPUs (AMD EPYC).", "Our DFT code, r²SCAN single point with band energies (54 atoms, 45 k-points, bands at 4 k-points): 24 s on 16 vCPUs (AMD EPYC).", "Our DFT code, r²SCAN DFPT Γ-point phonons, permittivity and Born charges with their ground state (54 atoms, 18 k-points, further k-points of its own for the field's response): 8.8 min on 16 vCPUs (AMD EPYC).", "pydefect, finite-size charge corrections, 23 runs: 2 to 4 s each on 4 vCPUs, summing to 62 s.", "Its runs, timed or not, include those on the perfect crystal, and any on an element, but not those behind its hull of competing phases."]}}